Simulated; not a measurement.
{"formula": "NiAuGa", "space_group": "C2/m", "property": "electric field gradients and quadrupole couplings", "method": {"name": "r²SCAN", "program": "our DFT code", "known_error": "These runs use's own PAW data, which differ from the ground state's."}, "notes": ["The gradients are for atoms at rest. Vzz is the tensor's principal value of largest size. A coupling is the size of eQVzz/h, for the isotope's tabulated quadrupole moment Q (Stone, IAEA, INDC(NDS)-0833, 2021).", "Spin–orbit coupling is left out, which can move the gradients at and beside Au. In our tests it moved some heavy elements' by next to nothing, and Bi's in Bi₂Se₃ by over half."], "caution": "Some of these results are doubtful; see the notes after them.", "structure": {"cell": {"a": 5.318, "b": 5.34, "c": 6.151, "beta": 95.45}, "sites": [["Ni", "4g", 0, 0.2486, 0], ["Au", "4i", 0.2854, 0, 0.3346], ["Ga", "4i", 0.2224, 0, 0.7487]], "relaxed_in": "r²SCAN", "starting_structure": "a calculated one from the Alexandria database"}, "values": {"sites": {"Ni": {"Vzz_1e21_V_per_m2": 0.7, "asymmetry": 0.41, "isotope": "61Ni", "quadrupole_coupling_size_MHz": 2.73, "highest_NQR_line_MHz": 1.4}, "Au": {"Vzz_1e21_V_per_m2": -18.1, "asymmetry": 0.35, "Vzz_axis": "at 25° to its shortest bond (to Ga)", "isotope": "197Au", "quadrupole_coupling_size_MHz": 240, "highest_NQR_line_MHz": 122}, "Ga": {"Vzz_1e21_V_per_m2": -3.44, "asymmetry": 0.18, "isotope": "69Ga", "quadrupole_coupling_size_MHz": 14.2, "highest_NQR_line_MHz": 7.14}}}, "ground_state": {"method": "r²SCAN", "program": "our DFT code", "energy_above_hull_meV_per_atom": 51, "magnetic_order": "none"}, "notes_on_the_results": {"notes": ["By Löwdin's projections in our DFT code, Au's d orbitals hold 9.61 electrons, and dxy + dx²−y² − (dxz + dyz)/2 − dz² is 0.00, with z along the axis of Vzz. These counts move charge from anions to cations, so they compare only between sites with like neighbours, and to about 0.03 electron. A positive imbalance makes Vzz more positive, but uneven p orbitals, which aren't counted, often outweigh it.", "The gradient at Au is less sure than the known error says. Those of linear gold(I) were 11 to 38% too small, and those of square-planar gold(III) up to 1.9 mm/s off, most of all where the measured one is near zero.", "The gradient at Ni is less sure than the known error says. In our repeats of gradients over 0.3 × 10²¹ V/m² that passed our other checks, our DFT code's and VASP's sizes differed by over a quarter at 17 of 48 sites of Ni, against 4% of the sites of most other elements.", "At Ni and Ga, a coarser mesh of k-points may change the gradient by up to a quarter, or by 0.04 × 10²¹ V/m² where it is small."]}, "run_times": {"this_property": ["Our DFT code, r²SCAN single point with electric field gradients (6 atoms, 4,608 k-points): 30 s on 16 vCPUs (Intel Xeon).", "Our DFT code, r²SCAN single point with electric field gradients on a coarser k-mesh as a check (6 atoms, 2,312 k-points): 64 s on 4 vCPUs (Intel Xeon).", "Our DFT code, r²SCAN single point (6 atoms, 1,014 k-points): 38 s on 4 vCPUs (AMD EPYC).", "Together these used 15 vCPU-minutes."]}}